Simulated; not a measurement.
{"formula": "AuAlS2", "space_group": "P6_3/mmc", "property": "band gap under pressure", "method": {"name": "r²SCAN, from cells of slightly less and more volume with the shape and atoms relaxed, at 0 K", "program": "dft", "known_error": "In our tests of r²SCAN on nine mostly stiff crystals without moments, the gap's dE/d ln V was on average 1.0 eV from the measured one and its dE/dP 7 meV per GPa, though a soft crystal's error per GPa can be many times that."}, "notes": ["The slopes leave out spin–orbit coupling, which can change them.", "The remaining notes are on the crystal's structure and ground state.", "The gap in r²SCAN is typically 20 to 30% too narrow, by our tests."], "structure": {"cell": {"a": 3.541, "c": 14.285}, "sites": [["Au", "2c", "1/3", "2/3", 0.25], ["Al", "2a", 0, 0, 0], ["S", "4f", "1/3", "2/3", 0.089]], "relaxed_in": "r²SCAN", "starting_structure": "a calculated one, made by putting other elements into a structure from the Materials Project or the Crystallography Open Database and relaxing it with the learned potential PET-OMat"}, "values": {"gap_slope_with_pressure_meV_per_GPa": -34.1, "gap_slope_with_log_volume_eV": 2.66, "least_direct_gap_slope_with_log_volume_eV": 1.27, "hydrostatic_bulk_modulus_GPa": 78.2}, "ground_state": {"method": "r²SCAN", "program": "dft", "energy_above_hull_meV_per_atom": 0, "band_gap_eV": 1.97, "band_gap_with_spin_orbit_eV": 1.89, "magnetic_order": "none"}, "notes_on_the_results": {"notes": ["With 2% less and more volume (steps of 0.02 in ln V), and the shape and atoms relaxed, the pressure changes by +1.63 and −1.50 GPa, which is a bulk modulus of 78.2 GPa. Each 1% of volume changes a by 0.46% and c by 0.09%.", "The r²SCAN gap changes by −56 meV when squeezed and by +50 meV when stretched, so dE/d ln V is 2.66 eV and dE/dP is −34.1 meV per GPa.", "The least direct gap changes by −27 meV when squeezed and by +23 meV when stretched, so its dE/d ln V is 1.27 eV and its dE/dP is −16.2 meV per GPa."]}, "run_times": {"this_property": ["r²SCAN relaxation in a fixed cell, 5 runs (8 atoms, 363 k-points): from 9 s (1 step) to 21 s (3 steps) on 4 vCPUs (AMD EPYC), summing to 73 s.", "r²SCAN single point with band energies, 3 runs (8 atoms, 98 k-points, bands at 27 k-points): 7 to 10 s each on 4 vCPUs (AMD EPYC), summing to 24 s.", "Together these used 6.5 vCPU-minutes."]}}